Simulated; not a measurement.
{"formula": "Sr3La2PuTe6", "space_group": "C2/m", "property": "relaxed structure and formation energy", "method": {"name": "r²SCAN+rVV10", "program": "dft", "known_error": "On compounds of Pa to Cm in our tests, with or without rVV10, it missed over 50 measured formation enthalpies by 0.07 to 0.08 eV per atom and 147 volumes by 2.2% on average."}, "notes": ["A learned potential took the relaxation's first steps, and DFT finished it. No distortion of lower symmetry was looked for, except any that an order of spins or orbitals brings, so the crystal may be unstable against one.", "The values with spin–orbit coupling rest on a further run, with no atom moved and the spins started along c. All the others leave it out. With Pa to Cm we haven't tested the coupling's effect on the formation energy against measurement, and it can differ much between functionals and between programs.", "The hull is built from a list of measured and predicted phases of these elements, in the same method. Most of those were relaxed by a learned potential and then loosely by DFT, which in a few left the potential's cell as it was.", "In our tests the cohesive energies of Th to Cm missed by up to 1 eV per atom.", "The density takes Pu's mass number as 244.", "The states at the Fermi level are averaged over about 0.1 eV.", "A label such as Sr1 counts that element's sites, in the structure's order.", "Our list of phases has no other structure of this formula, so none was compared.", "A partly filled 5f shell has several states in r²SCAN, and a calculation can end in one that is up to 0.1 eV per atom above the lowest, with another gap and another ranking of the magnetic orders. In our tests, r²SCAN's volumes for metals with moments on plutonium ran from 6% too small to 10% too large.", "The moments on plutonium are the spins alone, without the orbital moment, which opposes the spin and is usually as large or larger. The real moments on plutonium, and their order, may be quite different, and in many such metals they vanish. With five 5f electrons plutonium's real moment is about 1 μB at most, and with six it is zero, so a larger spin here doesn't mean a larger real moment.", "Plutonium has no stable isotope, so this crystal is radioactive.", "DFT can miss strong correlation in the 5f bands of plutonium, so the real states at the Fermi level may be quite different.", "r²SCAN+rVV10 can give a metal moments that are too large, or that the real one lacks, and can choose the wrong order."], "values": {"formation_energy_eV_per_atom": -1.837, "energy_above_hull_meV_per_atom": 38, "cohesive_energy_eV_per_atom": 4.59, "band_gap_eV": 0.0, "states_at_fermi_level_per_eV_per_atom": 0.47, "unenhanced_sommerfeld_coefficient_mJ_per_K2_per_mol_of_atoms": 1.12, "density_g_per_cm3": 6.16, "volume_Å3_per_atom": 34.83, "magnetic_order": "antiferromagnetic", "kind_of_order_is_decided_in_this_method": true, "net_moment_μB_per_formula_unit": 0.0, "formation_energy_with_spin_orbit_eV_per_atom": -1.812, "band_gap_with_spin_orbit_eV": 0.0, "states_at_fermi_level_with_spin_orbit_per_eV_per_atom": 0.52, "dimensions_of_bonding": 3, "is_polar": false, "nearest_neighbours_Å": {"Pu–Te": 3.22, "La–Te": 3.25, "Sr–Te": 3.28}, "neighbours": {"Sr1 and Sr2": "6 Te at 3.28 to 3.31 Å [SrTe₆ octahedron]", "La": "6 Te at 3.25 Å [LaTe₆ octahedron]", "Pu": "6 Te at 3.22 Å [PuTe₆ octahedron]", "Te1": "1 Pu at 3.22 Å, 2 La at 3.25 Å and 3 Sr (2 at 3.28 and 1 at 3.31 Å)", "Te2": "3 La at 3.25 Å and 3 Sr at 3.28 Å", "Te3": "2 Pu at 3.22 Å, 1 La at 3.25 Å and 3 Sr (1 at 3.29 and 2 at 3.31 Å)"}, "lowest_mixture_of_other_formulas": [{"formula": "SrTe", "space_group": "Fm-3m", "share_of_atoms": 0.5, "formation_energy_eV_per_atom": -2.04, "structure_is_from": "the Materials Project"}, {"formula": "LaTe", "space_group": "Fm-3m", "share_of_atoms": 0.333, "formation_energy_eV_per_atom": -1.842, "structure_is_from": "the Materials Project"}, {"formula": "PuTe", "space_group": "Fm-3m", "share_of_atoms": 0.167, "formation_energy_eV_per_atom": -1.446, "structure_is_from": "the Materials Project"}], "energy_above_that_mixture_meV_per_atom": 38}, "structure": {"cell": {"a": 20.202, "b": 4.59, "c": 9.295, "beta": 104.11}, "sites": [["Sr", "2a", 0, 0, 0], ["Sr", "4i", 0.3331, 0, 0.6651], ["La", "4i", 0.3332, 0, 0.1647], ["Pu", "2c", 0, 0, 0.5], ["Te", "4i", 0.1644, 0, 0.5859], ["Te", "4i", 0.1673, 0, 0.0831], ["Te", "4i", 0.499, 0, 0.2559]], "relaxed_in": "r²SCAN+rVV10", "before_relaxation": {"source": "a calculated one from the Alexandria database", "space_group": "C2/m", "cell": {"a": 20.29, "b": 4.608, "c": 9.328, "beta": 104.16}, "sites": [["Sr", "2a", 0, 0, 0], ["Sr", "4i", 0.3328, 0, 0.666], ["La", "4i", 0.3344, 0, 0.1682], ["Pu", "2c", 0, 0, 0.5], ["Te", "4i", 0.1636, 0, 0.5851], ["Te", "4i", 0.1682, 0, 0.0807], ["Te", "4i", 0.4992, 0, 0.2592]]}}, "notes_on_the_results": {"notes": ["Through its 6 Te, Sr1 shares edges with 6 Sr, 4 La and 2 Pu, and corners with 2 La and 4 Pu. Through its 6 Te, Sr2 shares edges with 6 Sr, 4 La and 2 Pu, and corners with 5 La and 1 Pu. Through its 6 Te, La shares edges with 6 Sr, 4 La and 2 Pu, and corners with 6 Sr. Through its 6 Te, Pu shares edges with 6 Sr, 4 La and 2 Pu, and corners with 6 Sr.", "The formation energy is relative to fcc Sr (ferromagnetic in r²SCAN+rVV10, unlike the real metal; the moments lower that metal by about 8 meV per Sr atom), double hcp La, distorted δ-Pu (not its usual form, antiferromagnetic in r²SCAN+rVV10, unlike the real metal) and trigonal Te."]}, "run_times": {"relaxation_and_ground_state": ["The learned potential PET-OMat, first guess at the structure, which DFT may not use (12 atoms): 10 s on 4 vCPUs (Intel Xeon).", "r²SCAN+rVV10 single point (12 atoms, 24 k-points, spin-polarised): 19 min on 4 vCPUs (Intel Xeon).", "r²SCAN+rVV10 single point, 10 runs (spin-polarised): from 60 s (12 atoms, 96 k-points, light settings) to 16 min (12 atoms, 240 k-points) on 16 vCPUs (Intel Xeon), summing to 53 min.", "r²SCAN+rVV10 single point (24 atoms, 135 k-points, spin-polarised): 21 min on 32 vCPUs (Intel Xeon).", "r²SCAN+rVV10 relaxation, with its SCF unconverged (12 atoms, 96 k-points, spin-polarised): 6.0 min on 16 vCPUs (Intel Xeon).", "r²SCAN+rVV10 relaxation (12 atoms, 96 k-points, spin-polarised, 5 steps): 14 min on 32 vCPUs (Intel Xeon).", "r²SCAN+rVV10 single point, with its SCF unconverged (24 atoms, 135 k-points, spin-polarised): 10 min on 16 vCPUs (Intel Xeon).", "r²SCAN+rVV10 single point with band energies, with its SCF unconverged (24 atoms, 135 k-points, bands at 114 k-points, spin-polarised): 13 min on 16 vCPUs (Intel Xeon).", "r²SCAN+rVV10 single point with band energies (24 atoms, 135 k-points, bands at 114 k-points, spin-polarised): 10 min on 16 vCPUs (Intel Xeon).", "r²SCAN+rVV10 single point with density of states (24 atoms, 40 k-points, 320-point k-mesh for the density of states, spin-polarised): 21 min on 16 vCPUs (Intel Xeon).", "r²SCAN+rVV10+SOC single point with density of states (24 atoms, 40 k-points, 320-point k-mesh for the density of states): 1.8 h on 16 vCPUs (Intel Xeon).", "Together these used 79 vCPU-hours."]}}